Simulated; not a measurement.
{"formula": "SrCrSn2F8", "space_group": "Pmmm", "property": "orbital make-up of the electronic states", "method": {"name": "r²SCAN+U (U = 1 eV on Cr), with Löwdin's projections of the states", "program": "our DFT code", "known_error": "In our tests on eleven compounds of Cr to Ni, VASP's U, which acts on other orbitals than our DFT code's, gave the d states 1 to 9 points more of the valence edge, in one made the lowest empty state another band's, and moved the d states' centre up by up to 0.4 eV and the anion's p down by up to 0.6 in the five where those were compared, while another choice of orbitals often changes a share by 10 to 60% of itself."}, "notes": ["Our DFT code projects the states on free atoms' orbitals, made orthogonal by Löwdin's method, and our own script averages over energy, so counts and shares are approximate.", "A shell's centre is the mean energy of the middle 80% of its filled states, over all its element's atoms, and its marks are the means around their 10% and 90% points. Its count includes its share of the bonds, so a formally empty shell has one too.", "What a shell has below the lowest energy that is counted, as in the 2s bands of N, O and F, is left out, so its count can be short.", "Energies are from the valence-band top, and states are counted down to −12 eV, or −17 for Sn 5s. A shell may have gaps between its marks, so its centre is a mean and needn't be a level. Weight in a distant band can pull a mark far out, and the centre too.", "The U lowers the filled states of the shell that it acts on and raises the empty ones, so these figures depend on its size.", "The shares of the highest filled and the lowest empty state are means over any states that are degenerate with them. Those within 0.3 eV can differ, since a flatter band nearby can outweigh that state.", "The rest of the states lies in shells that aren't named, such as most elements' outer s, or in no orbital, as between the atoms. Most metals' empty p shells aren't projected on, so their neighbours' counts and shares take in part of that weight.", "The empty d shell of Sr is projected on for the shares, and not for the counts.", "The d shell of Sr is wide enough to take in part of the neighbours' states, so its weight in the filled states can be too high.", "These states are calculated without spin–orbit coupling, which would split Sn 5p.", "The remaining notes are on the crystal's structure and ground state.", "In our tests on five chlorides and bromides, the gap in r²SCAN with a U was up to 1.5 eV too narrow. We have tested no fluoride, whose gap may be several eV too narrow.", "r²SCAN+U can choose the wrong magnetic order, or give one to a crystal that really has none."], "caution": "The crystal's structure or ground state is in some doubt; see the notes after the results.", "structure": {"cell": {"a": 4.204, "b": 5.723, "c": 7.673}, "sites": [["Sr", "1a", 0, 0, 0], ["Cr", "1c", 0, 0, 0.5], ["Sn", "2t", 0.5, 0.5, 0.2668], ["F", "2o", 0.5, 0.2312, 0], ["F", "2p", 0.5, 0.2568, 0.5], ["F", "4u", 0, 0.2297, 0.2915]], "relaxed_in": "r²SCAN+U (U = 1 eV on Cr)", "starting_structure": "a calculated one from the Alexandria database"}, "values": {"filled_shells": {"Cr 3d": {"electrons_per_atom": 4.3, "centre_eV": -1.15, "lower_mark_eV": -5.5, "upper_mark_eV": 0.0}, "Sn 5s": {"electrons_per_atom": 1.9, "centre_eV": -4.44, "lower_mark_eV": -8.1, "upper_mark_eV": -1.2}, "Sn 5p": {"electrons_per_atom": 0.7, "centre_eV": -5.73, "lower_mark_eV": -6.5, "upper_mark_eV": -3.4}, "F 2p": {"electrons_per_atom": 5.7, "centre_eV": -5.11, "lower_mark_eV": -6.6, "upper_mark_eV": -3.7}}, "shares_within_0.3_eV_of_the_valence_band_top_percent": {"Cr 3d": 84, "F 2p": 9, "Sn 5p": 1, "the rest": 5}, "shares_within_0.3_eV_of_the_conduction_band_bottom_percent": {"Cr 3d": 66, "Sn 5p": 15, "F 2p": 9, "Sr 4d": 2, "Sn 5s": 1, "the rest": 7}, "shares_of_the_highest_filled_state_percent": {"Cr 3d": 86, "F 2p": 8, "Sn 5p": 1, "the rest": 4}, "shares_of_the_lowest_empty_state_percent": {"Cr 3d": 57, "Sn 5p": 26, "F 2p": 8, "the rest": 9}}, "ground_state": {"method": "r²SCAN+U", "program": "our DFT code", "energy_above_hull_meV_per_atom": 163, "magnetic_order": "antiferromagnetic"}, "notes_on_the_results": {"notes": ["The remaining notes are on the crystal's structure and ground state.", "The electrons with a U may settle in several states, and this is the lowest that a search found in this cell."]}, "run_times": {"this_property": ["Our DFT code, r²SCAN+U single point with density of states, 2 runs (24 atoms, 54 k-points, 468-point k-mesh for the density of states, spin-polarised): 46 to 51 s each on 16 vCPUs (AMD EPYC).", "Of these, the runs added for the analysis of the shells (methods run: r²SCAN+U) used 14 vCPU-minutes.", "Of these, the runs added for the analysis of the band edges (methods run: r²SCAN+U) used 12 vCPU-minutes.", "A calculation may also rest on runs that weren't added for it."]}}